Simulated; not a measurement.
{"formula": "SbTeSe3", "space_group": "P2_1/m", "property": "plasma frequency and Fermi velocity", "method": {"name": "r²SCAN+rVV10", "program": "The DFT code and BoltzTraP2 26.3.1", "known_error": "In our tests on 28 metals, its plasma frequencies missed the measured ones by 13% in the median and were mostly too high, most of all in the magnets Fe and FeSn, at 1.7 and 2.6 times the measured."}, "notes": ["BoltzTraP2 interpolated the bands from 495 irreducible k-points. The sums over the Fermi surface are at 300 K, without spin–orbit coupling. The plasma frequency is Drude's, unscreened. All electrons are taken to have one mean free path λ, which isn't calculated. Correlations that make electrons heavier are left out."], "caution": "Some of these results are doubtful; see the notes after them.", "values": {"plasma_frequency_eV": 2.76, "rms_fermi_velocity_1e5_m_per_s": 10.6, "resistivity_times_mean_free_path_1e-16_ohm_m2": 68.6, "lowest_plasma_frequency_eV": 0.2, "highest_plasma_frequency_eV": 4.76, "resistivity_times_mean_free_path_along_best_axis_1e-16_ohm_m2": 23.0, "resistivity_times_mean_free_path_along_worst_axis_1e-16_ohm_m2": null}, "structure": {"cell": {"a": 5.43, "b": 4.465, "c": 13.124, "beta": 86.29}, "sites": [["Sb", "2e", -0.0084, 0.25, 0.1256], ["Te", "2e", 0.0737, 0.25, 0.6335], ["Se", "2e", 0.3298, 0.25, 0.7942], ["Se", "2e", 0.7371, 0.25, 0.9677], ["Se", "2e", 0.7355, 0.25, 0.4365]], "relaxed_in": "r²SCAN+rVV10", "starting_structure": "a calculated one from the Alexandria database"}, "ground_state": {"method": "r²SCAN+rVV10", "program": "dft", "energy_above_hull_meV_per_atom": 116, "magnetic_order": "none"}, "notes_on_the_results": {"notes": ["The plasma frequency is 4.76 eV along b, 0.35 at 2° from a and 0.20 at 2° from the normal to the ab plane, with a root mean square of 2.76. On their own k-mesh, these sums have 0.083 states per eV and atom at the Fermi level.", "The resistivity times λ is 23.0 × 10⁻¹⁶ Ω m² along b, 3800 along a and 13000 normal to the ab plane, with a harmonic mean of 68.6. A product of over 999 isn't given as a value, since it is only rough, and the k-mesh's noise can make it far too low.", "A plasma frequency under 0.2 eV may be mostly the k-mesh's noise.", "Its free electrons move almost only along one direction. Such a metal often opens a gap by a Peierls distortion, which needs a larger cell or less symmetry than the relaxation allows.", "The remaining notes are on the crystal's structure and ground state.", "The crystal's relaxation moved far from the starting structure."]}, "run_times": {"this_property": ["r²SCAN+rVV10 single point with band energies, 5 runs (10 atoms, 144 k-points): from 14 s (bands at 76 k-points) to 31 s (bands at 320 k-points) on 16 vCPUs (AMD EPYC), summing to 2.0 min.", "BoltzTraP2, band interpolation and Boltzmann transport, 3 runs (10 atoms, 2 bands): from 2 s (76 irreducible k-points) to 3 s (495 irreducible k-points) on 4 vCPUs, summing to 7 s.", "Together these used 32 vCPU-minutes."]}}